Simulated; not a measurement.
{"formula": "CaFe2Al2C", "space_group": "P4/mmm", "property": "magnetic ground state among collinear orders", "method": {"name": "r²SCAN", "program": "dft", "known_error": "On metals of V to Ni other than oxides and halides in our tests, it told rightly whether a magnet has a net moment or is an antiferromagnet in 82 of 96, made strong magnets' net moments 14% too large on average, and gave moments to 13 of 22 that have no magnetic order. Its competing phases and elements may have used any of our builds. Put on one zero, their energies agreed within 0.13 meV per atom in nine of ten, but about one magnetic run in fifty ended in another state."}, "notes": ["The moments are spins alone, and a site's is that within a sphere whose radius is about 0.4 of its atom's shortest bond.", "r²SCAN puts the magnetic metals Cr, Fe and Co too low in energy beside many of their compounds, so one that has been made can seem unstable, most of all where that element is among its competing phases.", "Plain r²SCAN's moments in the antiferromagnetic metals that we tested were about right where the measured ones are large, but 1 to 2 μB too high where those are about 2 μB or less. Plain r²SCAN also gives moments, small or large, to many metals that have no magnetic order."], "caution": "Some of these results are doubtful; see the notes after them.", "values": {"magnetic_order": "antiferromagnetic", "kind_of_order_is_decided_in_this_method": true, "net_moment_μB_per_formula_unit": 0.0, "site_moments_μB": {"Fe": [1.83, -1.83]}, "list_of_orders": [{"order": "the ground state's order (spins opposed in half of the Fe–Fe pairs at 2.78 Å, all of the other Fe–Fe pairs at 3.93 Å and none of the Fe–Fe pairs at 5.66 Å)", "energy_meV_per_magnetic_atom": -47}, {"order": "spins opposed in half of the Fe–Fe pairs at 2.78 Å, all of the other Fe–Fe pairs at 3.93 Å and half of the Fe–Fe pairs at 5.66 Å", "energy_meV_per_magnetic_atom": -40}, {"order": "spins opposed in none of the Fe–Fe pairs at 2.78 Å, none of the other Fe–Fe pairs at 3.93 Å and all of the Fe–Fe pairs at 5.66 Å", "energy_meV_per_magnetic_atom": -37}, {"order": "parallel spins", "energy_meV_per_magnetic_atom": 0}, {"order": "spins opposed in all of the Fe–Fe pairs at 2.78 Å, none of the other Fe–Fe pairs at 3.93 Å and none of the Fe–Fe pairs at 5.66 Å", "energy_meV_per_magnetic_atom": 44}]}, "structure": {"cell": {"a": 3.898, "c": 5.741}, "sites": [["Ca", "1a", 0, 0, 0], ["Fe", "2e", 0, 0.5, 0.5], ["Al", "2h", 0.5, 0.5, 0.2329], ["C", "1b", 0, 0, 0.5]], "relaxed_in": "r²SCAN", "starting_structure": "a calculated one from the Alexandria database"}, "ground_state": {"method": "r²SCAN", "program": "dft", "energy_above_hull_meV_per_atom": 215}, "notes_on_the_results": {"notes": ["By their coarse meshes of k-points, the list's energies can be several meV off.", "Spins are opposed in half of the Fe–Fe pairs at 2.76 Å and in all at 3.90 Å. The spins form alternating (110) layers, 2.8 Å apart.", "This is the lowest state found from 15 collinear starts. The list's distances and energies, per Fe, are from rougher runs with fewer k-points, on the structure relaxed from parallel spins. With the two compared states relaxed and with the full k-points, this state lies 59 meV per Fe below parallel spins. The list leaves out further states, from −33 up.", "In its magnetic order, a distortion strains the crystal by up to 1.0%, which is averaged out in the structure that is given."]}}